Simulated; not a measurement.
{"fragment": "NH", "formula": "HN", "covered_by": "Si*, 14 in the cell, or 14.4 a nm²", "face": "CsCl-type RuSi(110)", "about": "Part of a network of reactions for the thermal atomic layer deposition of RuSi on itself. The slab was cut from the crystal at rev-vdW-DF2's lattice (a = 2.931 Å), and is 6.3 Å thick, with its lowest 50% of atoms held and Ru and Si outermost. In rev-vdW-DF2 it had the lowest surface energy of 8 endings of 5 low-index faces that aren't polar, each in its smallest cell, at chemical potentials midway between those of the film's equilibria with its two neighbouring solids. In rev-vdW-DF2's tests of this slab with Cl, CO and an adatom, a finer k-mesh than the energies' moved an energy of adsorption by up to 0.03 eV (1.5%), a wider cell (where the site was the same) by 0.02 eV (1.1%), and more held layers by 0.04 eV (2.2%), where the percentages are of those energies' mean size. The film is taken to be this form of the crystal, though it may grow in another, or be amorphous.", "method": "Plane-wave PAW DFT in our DFT code. rev-vdW-DF2 made the structures and vibrations, from starts that learned potentials proposed, and r²SCAN+rVV10, optB88-vdW and RPBE are single points on those structures. optB88-vdW is close kin to rev-vdW-DF2, so their agreement shows little. RPBE has no dispersion, so it binds large fragments too weakly, to the slab and to each other. A star marks what is adsorbed. Energies are electronic, with no zero-point energy unless they say so. PET-MAD ran with D3 dispersion. The slab is Ru32Si32, with its lowest 32 atoms held, in a cell of 0.97 nm² by 22.5 Å, with a dipole correction. Its k-mesh is 2×2 shifted for structures and 3×3 for energies, which are extrapolated from a Gaussian smearing of 0.2 eV. Each energy had a search for lower electronic states. rev-vdW-DF2's also tested for a magnet, and the other methods have spin only where it found one. In a bond or a structure the slab's atoms are marked (s) and the layer's (l), and z is from the slab's highest atom under the layer alone. Atoms count as bonded within 1.22 times the sum of their covalent radii plus 0.1 Å, and hollows of different stacking aren't told apart. Wavenumbers are with the slab held still, so by the reduced mass the stretch of a bond to one of its atoms is too low, by up to about half where that atom is much the lighter. The layer is held still too, so the stretch of a heavy atom's bond to one of its light atoms can be several times too low. The layer serves as the surface. Its atoms stay near their places in the lowest arrangement found in which all touch the slab, and none of the slab's moves by over about 1.8 Å. Each energy is taken against that layer alone. Whatever the equation names is added to the whole layer. Whether such a layer would form, or last at a process's temperature, isn't tested here.", "the_layer_alone_in_rev-vdW-DF2": {"copies_by_their_bonds": {"Si to 1 Ru and 1 Si": 10, "Si to 2 Ru and 1 Si": 4}, "contacts_of_bonding_length_between_copies": {"Si–Si": 22}}, "known_errors": ["Against 9 binding energies of H, O and small molecules on Ru, Rh and Ir, derived from measurements, the mean absolute error was 0.33 eV (29% of the mean size) in rev-vdW-DF2, 0.49 (43%) in r²SCAN+rVV10, 0.33 (29%) in optB88-vdW and 0.29 (25%) in RPBE. In rev-vdW-DF2, all of them were too strong. RPBE's error is mostly that of NH₃ and two alkanes, which it binds too weakly or not at all. In rev-vdW-DF2, 7 differences between them of over 0.2 eV (0.61 on average) were 25% off, and 100% had the right sign. So rev-vdW-DF2 missed our pass mark (0.2 eV and 25%, with differences under 50% off and 85% right in sign). Trends between faces are barely tested. No measured case had a halogen, a precursor or a large ligand, or was on Mo or a compound.", "That check is of clean faces. Among spectators only two values were checked, water's binding among O on Ru and CO's barrier to burning among O on Rh (with 0.44 of a layer, against the measured 0.5), and the mean absolute error was 0.18 eV (20% of the mean size) in rev-vdW-DF2, 0.33 (37%) in r²SCAN+rVV10, 0.18 (21%) in optB88-vdW and 0.27 (30%) in RPBE. These are too few for a pass.", "A lower arrangement may exist. A fragment that is no step's reactant has seldom had such a start.", "Of 161 random states and tops on covered faces, a search twice as long from another seed found one lower by over 0.1 eV for 29 (18%), by 1.12 eV at most, and only a higher one for 25. It found one for 1 of the 2 that had none.", "In 14 random cases with no spin in the narrower cells, VASP's r²SCAN+rVV10 gave the saddles' heights over their two ends within 0.008 eV of this program's on average (1.0% of their mean size), and 0.04 eV at worst."], "search": "The learned potential PET-MAD relaxed 32 starts, and then 16 changes to the lowest. Another learned potential relaxed the lowest again, with more starts. DFT relaxed 4 of the proposed structures.", "reaction": "NH3(g) → NH* + H2(g)", "its_energy_eV": {"covered": {"rev-vdW-DF2": -0.64, "r²SCAN+rVV10": -0.74, "optB88-vdW": -0.75, "RPBE": -0.19, "range": "0.56 eV, 97% of their mean size (0.11 eV without RPBE)", "signs": "agree"}, "clean": {"rev-vdW-DF2": -0.1, "r²SCAN+rVV10": -0.12, "optB88-vdW": -0.13, "RPBE": 0.49}}, "rise_from_the_clean_face_eV": {"rev-vdW-DF2": -0.53, "r²SCAN+rVV10": -0.63, "optB88-vdW": -0.62, "RPBE": -0.68, "range": "0.15 eV, 24% of their mean size (0.10 eV without RPBE)", "signs": "agree"}, "in_rev-vdW-DF2": {"bonded": "N to 2 Si", "bonded_on_the_clean_face": "N to 2 Ru and 1 Si", "bonds_to_the_slab_Å": {"N1–Si(l)": [1.75, 1.77]}, "own_bonds_Å": {"N1–H2": 1.02}, "bader_charge_e": -1.51, "bader_charges_e": {"N1": -1.89, "H2": 0.38}, "work_function_eV": {"the_layer_alone": 4.31, "with_it": 4.07}, "wavenumbers_cm-1": "219 366 588 633 1000 3430", "structure_Å": "N1 0.00 0.00 3.30; H2 -0.03 0.50 4.18; Si(l) 1.40 0.20 2.27; Si(l) -1.43 -0.06 2.25"}, "run_times": ["a search for a fragment's layers with the learned potential PET-MAD (84 atoms): 1,604 s on 16 vCPUs (AMD EPYC).", "anneals by molecular dynamics, and relaxations with a learned potential, and not DFT (78 atoms): 102 s on one shared H100.", "relaxations with a learned potential, and not DFT, 2 runs (78 to 80 atoms): 2 to 7 s each on one shared H100.", "rev-vdW-DF2 relaxation of a slab in our DFT code, 9 runs (78 to 80 atoms): 49 to 220 s each on 16 vCPUs (AMD EPYC, Intel Xeon).", "rev-vdW-DF2 single point on a slab in our DFT code, with a search for lower electronic states, 3 runs (78 to 80 atoms): 16 to 235 s each on 16 vCPUs (AMD EPYC).", "a search for a fragment's poses with the learned potential PET-MAD (80 atoms): 167 s on 16 vCPUs (Intel Xeon).", "r²SCAN+rVV10 single point on a slab in our DFT code, with a search for lower electronic states, 2 runs (78 to 80 atoms): 135 to 140 s each on 16 vCPUs (AMD EPYC, Intel Xeon).", "optB88-vdW single point on a slab in our DFT code, with a search for lower electronic states, 2 runs (78 to 80 atoms): 36 to 41 s each on 16 vCPUs (AMD EPYC, Intel Xeon).", "RPBE single point on a slab in our DFT code, with a search for lower electronic states, 2 runs (78 to 80 atoms): 27 to 33 s each on 16 vCPUs (AMD EPYC).", "rev-vdW-DF2 force constants of an adsorbate by finite differences in our DFT code (80 atoms): 121 s on 16 vCPUs (AMD EPYC)."]}